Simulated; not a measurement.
{"formula": "Ba2CaAg2CuF14", "space_group": "C2/c", "property": "Bader charges", "method": {"name": "r²SCAN+U (U = 3 eV on Cu), with Bader's analysis of the density", "program": "our DFT code", "known_error": "In our tests on over 100 crystals, our DFT code's and VASP's mean charges of an element differed by 0.01 e in the median, and by about 0.3 e at most, in perchlorates, where our DFT code's match a calculation with all the electrons."}, "notes": ["Sites are numbered by element in the order of the structure's list, and are given only where an element's atoms differ by 0.05 e or more.", "A Bader charge is not an oxidation state: in a salt it's usually smaller, and in an alloy it also counts how the atoms share the space.", "Our own script averages the atoms' charges, and gives any maximum of the density on a bond between two like atoms of a non-metal or metalloid to those atoms.", "The remaining notes are on the crystal's structure and ground state.", "r²SCAN+U can choose the wrong magnetic order, or give one to a crystal that really has none.", "Where Cu is beyond divalent, the gap and the moments can be false: r²SCAN with a U gave both to LaCuO₃, whose films are paramagnetic metals (Wang et al., arXiv:2504.07369, 2025)."], "caution": "The crystal's structure or ground state is in some doubt; see the notes after the results.", "structure": {"cell": {"a": 13.907, "b": 5.436, "c": 15.062, "beta": 90.75}, "sites": [["Ag", "8f", 0.12, 0.4756, 0.3759], ["Ba", "8f", 0.1892, 0.426, 0.1225], ["Ca", "4e", 0, 0.9255, 0.25], ["Cu", "4a", 0, 0, 0], ["F", "8f", 0.0171, 0.4143, 0.6595], ["F", "8f", 0.044, 0.0784, 0.1151], ["F", "8f", 0.0838, 0.2864, 0.4917], ["F", "8f", 0.1265, 0.1921, 0.2835], ["F", "8f", 0.1358, 0.2193, 0.9588], ["F", "8f", 0.1628, 0.2915, 0.7736], ["F", "8f", 0.2387, 0.09, 0.5928]], "relaxed_in": "r²SCAN+U (U = 3 eV on Cu)", "starting_structure": "a calculated one from the Materials Project"}, "values": {"mean_charges_e": {"Ag": 1.56, "Ba": 1.77, "Ca": 1.7, "Cu": 1.46, "F": -0.7}, "charges_of_unlike_sites_e": {"F1": -0.71, "F2": -0.77, "F3": -0.66, "F4": -0.71, "F5": -0.7, "F6": -0.7, "F7": -0.67}, "mean_basin_volumes_Å3": {"Ag": 12.3, "Ba": 23.5, "Ca": 11.4, "Cu": 9.1, "F": 13.7}}, "ground_state": {"method": "r²SCAN+U", "program": "our DFT code", "energy_above_hull_meV_per_atom": 26, "magnetic_order": "antiferromagnetic"}, "notes_on_the_results": {"notes": ["The remaining notes are on the crystal's structure and ground state.", "The crystal's relaxation began in space group Cc with 40 atoms in the primitive cell, and ended within 0.03 Å of the higher symmetry of space group C2/c.", "The crystal has moments on Ag, which has no U, and in our tests on such compounds the gap in r²SCAN+U was typically a third of HSE06's."]}, "run_times": {"this_property": ["Our DFT code, r²SCAN+U single point with Bader charges (80 atoms, 48 k-points, spin-polarised): 8.2 min on 32 vCPUs (AMD EPYC)."]}}